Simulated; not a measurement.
{"formula": "AlAsO4", "space_group": "Cmmm", "property": "refractive index and optical absorption", "method": {"name": "r²SCAN by independent particles, moved to HSE06's gap, without excitons, local fields, phonons or spin–orbit coupling", "program": "dft", "known_error": "In our tests on 54 crystals with direct gaps over 1.2 eV, it missed the refractive index measured below the gap by 3% on average, while Abbe numbers were about a quarter too high, and absorption near the edge was often only half the measured."}, "notes": ["The onsets share the error of HSE06's gap. In our tests on 150 semiconductors to which it gave 1 to 4 eV, HSE06 missed the measured gap by 0.3 eV on average, and was up to about 1 eV too narrow in ionic ones.", "The remaining notes are on the crystal's structure and ground state.", "The gap in r²SCAN is typically 20 to 30% too narrow, by our tests."], "caution": "The crystal's structure or ground state is in some doubt; see the notes after the results.", "structure": {"cell": {"a": 5.993, "b": 6.339, "c": 2.827}, "sites": [["Al", "2a", 0, 0, 0], ["As", "2c", 0.5, 0, 0.5], ["O", "4h", 0.2003, 0, 0.5], ["O", "4i", 0, 0.3099, 0]], "relaxed_in": "r²SCAN", "starting_structure": "a calculated one from the Alexandria database"}, "values": {"refractive_index_at_long_wavelengths": 1.87, "electronic_permittivity": 3.49, "refractive_index_at_589_nm": 1.89, "refractive_index_at_589_nm_by_polarisation": {"along a": 1.9, "along b": 1.84, "along c": 1.93}, "birefringence_at_long_wavelengths": 0.089, "birefringence_at_589_nm": 0.089, "abbe_number": 52, "onset_of_direct_absorption_at_1_per_μm_eV": 4.41, "onset_above_band_gap_eV": 0.83, "onset_of_direct_absorption_at_10_per_μm_eV": 5.82, "direct_absorption_at_589_nm_per_μm": 0, "efficiency_of_an_ideal_solar_cell_0.5_μm_thick_by_direct_absorption_percent": 0.0}, "measured": ["Measured on AlAsO4 (trigonal, P3121): refractive index 1.596 (at 589.6 nm).", "Measured on AlAsO4 (alarsite, P3121): refractive index 1.596 (at 589 nm, in the basal plane).", "Measured on AlAsO4 (alloy, P42/mnm): refractive index 1.95 (at 589 nm, along c)."], "ground_state": {"method": "r²SCAN", "program": "dft", "energy_above_hull_meV_per_atom": 11, "magnetic_order": "none"}, "notes_on_the_results": {"notes": ["Every transition is moved up by 1.25 eV, which makes the least direct gap 3.58 eV, as in HSE06. That is also its band gap.", "The transition across r²SCAN's least direct gap, at Γ, is forbidden or nearly so: its Kane energy 2|p|²/m is under 0.01 eV. The first transition at that point whose mean Kane energy is 1 eV or more lies 0.77 eV higher.", "Direct absorption that is under 1 per μm, but can still matter in a thick piece, begins at the least direct gap of 3.58 eV.", "Some polarisation reaches 1 per μm at 4.35 eV, and at 5.28 eV all of them do, a spread of 0.92 eV. By axis, it is first reached at 4.54 eV along a, 4.35 eV along b and 5.28 eV along c.", "Up to 11 eV, the mean ε₂, smoothed by 0.1 eV, has a peak of 1.3 at 7.4 eV.", "The remaining notes are on the crystal's structure and ground state.", "The crystal lies 11 meV per atom above another structure of this formula, a measured one (COD 9008401) in space group P3_221."]}, "run_times": {"this_property": ["HSE06 single point (6 atoms, 216 k-points): 5 s on 16 vCPUs (AMD EPYC).", "r²SCAN single point with independent-particle optics (6 atoms, 300 k-points, 150-point k-mesh for the optics, 36 bands, k·p interpolation between the k-points): 19 s on 4 vCPUs (AMD EPYC).", "r²SCAN single point with independent-particle optics (6 atoms, 300 k-points, 1 k-point for the optics, 9 empty bands): 6 s on 4 vCPUs (AMD EPYC).", "Together these used 3.0 vCPU-minutes."]}}